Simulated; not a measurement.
{"formula": "MgHgSn2P4", "space_group": "I-4", "property": "point defect", "of": {"defect": "Al on Mg's site"}, "method": {"name": "r²SCAN+rVV10 supercell at one k-point, searched from several starting structures in PBEsol, corrected for its size, and set against HSE06's band edges", "program": "VASP 6.6.1, with our DFT code for the band edges and the permittivity, and pydefect 0.10.1 for the correction"}, "notes": ["Charges from +1 to −1 were calculated, in a supercell of 48 atoms whose images lie 10.9 Å apart. There, at one mean-value k-point, away from Γ, VASP relaxed eleven defect structures with PBEsol, and then, with r²SCAN+rVV10, the best at each charge that the defect held. A relaxation stops, often at its first step in the second functional, once it is predicted to gain under 4 meV more in the first or 8 meV in the second, and that gain is counted. One that runs out of steps may have up to 50 meV left. The size correction (after Kumagai and Oba) uses a static permittivity of 13.6 to 13.9 by axis.", "Only the nearest neighbours are listed, so longer bonds may be left out.", "The remaining notes are on the crystal's structure and ground state.", "Without spin–orbit coupling, a narrow gap in r²SCAN+rVV10 of a compound of Sb, Te, Hg or Tl can be too wide as well as too narrow."], "caution": "Some of these results are doubtful; see the notes after them.", "values": {"host_band_gap_eV": 1.35, "stable_charges": [1, 0], "transition_levels": [{"charges": "+1/0", "above_valence_band_eV": 1.34, "below_conduction_band_eV": 0.01, "kind": "shallow donor"}], "formation_energy_with_fermi_level_at_valence_band_top_eV": {"+1": -0.71, "0": 0.63}, "formation_energy_with_fermi_level_in_mid_gap_eV": -0.04, "growth_for_these_energies": {"favours_the_defect": "most", "chemical_potentials_from_elements_at_0_K_eV": {"Al": -1.33, "Mg": -1.48}, "in_equilibrium_with": ["the phases into which the crystal would decompose, in its place", "elemental Sn", "solid MgP₄ from the Materials Project", "solid AlP from the Materials Project", "solid SnP from our own calculations"]}}, "structure": {"cell": {"a": 5.889, "c": 11.505}, "sites": [["Mg", "2a", 0, 0, 0], ["Hg", "2c", 0, 0.5, 0.25], ["Sn", "2b", 0, 0, 0.5], ["Sn", "2d", 0, 0.5, 0.75], ["P", "8g", 0.2457, 0.2527, 0.6237]], "relaxed_in": "r²SCAN+rVV10", "starting_structure": "a calculated one from the Open Quantum Materials Database"}, "ground_state": {"method": "r²SCAN+rVV10", "program": "our DFT code", "energy_above_hull_meV_per_atom": 43, "magnetic_order": "none"}, "notes_on_the_results": {"notes": ["Aligned by the mean electrostatic potential, HSE06's valence-band top lies 0.23 eV below r²SCAN+rVV10's, and its conduction-band bottom 0.13 eV above r²SCAN+rVV10's, whose gap is 0.98 eV with the supercell's settings. These values leave out spin–orbit coupling, which narrows the ground state's gap by 0.02 eV. Unless it is said below, a deep level stays put while those edges move, so its depth changes by that edge's shift.", "The level (+1/0) is shallow: no deeper state of its electron was found by a search that began in PBEsol, and a hydrogen-like model with a calculated band mass of 0.11 free-electron masses binds it by under 0.01 eV.", "At a charge of +1, it has 4 P at 2.41 Å, where Mg had 4 P at 2.53 Å.", "These energies put the crystal 43 meV per atom above its competing phases of other formulas, so it is taken as level with them, which narrows the chemical potentials' range or fixes them.", "At a charge of −1 the extra electrons spread widely from each of the search's usual starting structures that settled in PBEsol, whose conduction band lies too low. So four distorted starting structures were relaxed again at a k-point where that band lies 0.29 eV higher. The lowest structure that kept those electrons localised wasn't the best at that charge back at the usual k-point. A DX centre isn't ruled out.", "With the Fermi level at the valence-band top, the formation energy is 3.19 eV at a charge of −1. By these runs that charge is never stable, and in a larger cell the defect may not keep it.", "With the Fermi level less than 0.71 eV above the valence-band top its energy is below zero, so it would form until it had pushed the Fermi level back."], "on_the_method": {"known_error": "Twenty donors' levels were 0.15 eV from measured ones on average, but the seven deeper than 0.1 eV were 0.4 off and the worst 1.4; formation energies were 0.5 eV off for Schottky and Frenkel pairs, nearly all in halides, and a like calculation of neutral oxygen vacancies was 0.8 eV off."}}, "run_times": {"this_property": ["Our DFT code, r²SCAN single point, 2 runs (8 atoms): 6 s (4×4×4 k-mesh) and 10 s (200 k-points) on 4 vCPUs (AMD EPYC).", "Our DFT code, r²SCAN single point with band energies, 2 runs (8 atoms, 4×4×4 k-mesh): 6 s (bands at 18 k-points) and 11 s (bands at 62 k-points) on 4 vCPUs (AMD EPYC).", "Our DFT code, HSE06 single point with band energies (8 atoms, 75 k-points, bands at 2 k-points): 27 s on 16 vCPUs (AMD EPYC 9R45).", "Our DFT code, r²SCAN single point with band energies (8 atoms, 5×5×5 k-mesh, bands at 4 k-points): 28 s on 4 vCPUs (AMD EPYC 7R43).", "Our DFT code, r²SCAN DFPT Γ-point phonons, permittivity and Born charges with their ground state (8 atoms, 128 k-points, 9×9×9 k-mesh for the density and further k-points of its own for the field's response): 85 s on 16 vCPUs (Intel Xeon).", "pydefect, finite-size charge corrections, 12 runs: 2 to 3 s each on 4 vCPUs (AMD EPYC), summing to 26 s.", "Its runs, timed or not, include those on the perfect crystal, and any on an element, but not those behind its hull of competing phases."]}}